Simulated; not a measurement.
{"formula": "AgHgBr3", "space_group": "Cmc2_1", "property": "effective masses", "method": {"name": "r²SCAN+rVV10 without spin–orbit coupling or phonons, as the bare bands' conductivity masses, averaged over each edge's carriers at 300 K", "program": "The DFT code and BoltzTraP2 26.3.1"}, "notes": ["The layers lie in the ac plane.", "A carrier's mass is the harmonic mean over directions.", "The distance to the next band is the least at one k-point, among the states within 0.1 eV of the edge.", "The remaining notes are on the crystal's structure and ground state.", "r²SCAN+rVV10 puts Cu's and Ag's filled d levels too high, so such a compound's gap is typically 1 to 2 eV too narrow, and can close."], "caution": "Some of these results are doubtful; see the notes after them.", "structure": {"cell": {"a": 4.252, "b": 19.818, "c": 6.909}, "sites": [["Ag", "4a", 0, 0.1624, 0], ["Hg", "4a", 0, 0.3701, -0.0358], ["Br", "4a", 0, 0.0647, 0.2932], ["Br", "4a", 0, 0.2665, 0.7268], ["Br", "4a", 0, 0.4056, 0.3169]], "relaxed_in": "r²SCAN+rVV10", "starting_structure": "a calculated one from the Alexandria database"}, "values": {"electron_mass_mₑ": 0.38, "electron_masses_by_direction_mₑ": {"along c": 0.34, "along a": 0.4, "along b": 0.41}, "electron_mass_within_layers_mₑ": 0.37, "electron_density_of_states_mass_mₑ": 0.37, "effective_density_of_conduction_states_at_300_K_per_cm3": 5.5e+18, "conduction_bottom_at": "Γ", "distance_to_the_next_conduction_band_eV": 0.99, "hole_mass_mₑ": 1.9, "hole_masses_by_direction_mₑ": {"along b": 1.5, "along c": 1.7, "along a": 3.4}, "hole_mass_within_layers_mₑ": 2.2, "hole_density_of_states_mass_mₑ": 2.3, "effective_density_of_valence_states_at_300_K_per_cm3": 9e+19, "valence_top_at": "Γ", "distance_to_the_next_valence_band_eV": 0.17}, "ground_state": {"method": "r²SCAN+rVV10", "program": "dft", "energy_above_hull_meV_per_atom": 31, "magnetic_order": "none"}, "notes_on_the_results": {"notes": ["The gap of these bands, 1.12 eV, is well under HSE06's with spin–orbit coupling, 2.00, so their edges may be other states than the real ones, or have other shapes.", "The remaining notes are on the crystal's structure and ground state.", "The crystal's relaxation moved far from the starting structure."], "on_the_method": {"known_error": "These bands' gap is far from HSE06's, which our tests don't cover, and a light band's mass can then be off by a factor of two or more."}}, "run_times": {"this_property": ["r²SCAN+rVV10 single point with band energies, 2 runs (10 atoms, 36 k-points): 12 s (bands at 9 k-points) and 23 s (bands at 42 k-points) on 4 vCPUs (Intel Xeon).", "r²SCAN+rVV10 single point with band energies, 4 runs (10 atoms, 36 k-points): from 14 s (bands at 176 k-points) to 38 s (bands at 320 k-points) on 16 vCPUs (Intel Xeon), summing to 1.7 min.", "BoltzTraP2, band interpolation and Boltzmann transport (10 atoms, 5 bands, 431 irreducible k-points): 25 s on 4 vCPUs (AMD EPYC).", "Together these used 31 vCPU-minutes."]}}